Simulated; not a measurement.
{"formula": "Pb2SmAl3O8", "space_group": "Pn-3m", "property": "orbital make-up of the electronic states", "method": {"name": "r²SCAN, with Löwdin's projections of the states", "program": "our DFT code", "known_error": "In our tests on 61 crystals, our DFT code and VASP agreed within 0.05 eV on a centre and 1 point on a share nine times in ten, but another choice of orbitals often changes a share by 10 to 60% of itself, and typically moves a centre by 0.1 eV, or by 0.3 for an early metal's d and 0.7 for a metal's p."}, "notes": ["Our DFT code projects the states on free atoms' orbitals, made orthogonal by Löwdin's method, and our own script averages over energy, so counts and shares are approximate.", "A shell's centre is the mean energy of the middle 80% of its filled states, over all its element's atoms, and its marks are the means around their 10% and 90% points. Its count includes its share of the bonds, so a formally empty shell has one too.", "What a shell has below the lowest energy that is counted, as in the 2s bands of N, O and F, is left out, so its count can be short.", "Energies are from the valence-band top, and states are counted down to −12 eV, or −17 for Pb 6s. A shell may have gaps between its marks, so its centre is a mean and needn't be a level. Weight in a distant band can pull a mark far out, and the centre too.", "The shares of the highest filled and the lowest empty state are means over any states that are degenerate with them. Those within 0.3 eV can differ, since a flatter band nearby can outweigh that state.", "The rest of the states lies in shells that aren't named, such as most elements' outer s, or in no orbital, as between the atoms. Most metals' empty p shells aren't projected on, so their neighbours' counts and shares take in part of that weight.", "The d shell of Sm is wide enough to take in part of the neighbours' states, so its weight in the filled states can be too high.", "These states are calculated without spin–orbit coupling, which would split Pb 6p.", "The remaining notes are on the crystal's structure and ground state.", "Sm is calculated as trivalent, with its 4f electrons held in the core, so their moment and levels are left out. Its PAW file is pslibrary's, regenerated with an added f projector that was set by agreement with VASP.", "Sm's empty 4f level may really lie below the conduction band, and narrow the gap.", "The gap in r²SCAN is usually too narrow, unless a real 4f level lies inside it.", "With spin–orbit coupling a gap in r²SCAN is usually too narrow, so it needn't be nearer the real one than the gap without.", "The ground state's values with spin–orbit coupling are our DFT code's without it, plus the changes that VASP finds in r²SCAN, since our DFT code can't add it with our PAW files that hold 4f electrons in the core."], "caution": "The crystal's structure or ground state is in some doubt; see the notes after the results.", "structure": {"origin_choice": 2, "cell": {"a": 9.506}, "sites": [["Pb", "8e", 0.3832, 0.3832, 0.3832], ["Sm", "4b", 0, 0, 0], ["Al", "12f", 0.5, 0.25, 0.75], ["O", "8e", 0.1404, 0.1404, 0.1404], ["O", "24k", 0.0928, 0.0928, 0.7642]], "relaxed_in": "r²SCAN", "starting_structure": "a measured one from the Crystallography Open Database"}, "values": {"filled_shells": {"Pb 6s": {"electrons_per_atom": 1.8, "centre_eV": -5.4, "lower_mark_eV": -6.9, "upper_mark_eV": -0.4}, "Pb 6p": {"electrons_per_atom": 1.0, "centre_eV": -2.25, "lower_mark_eV": -3.6, "upper_mark_eV": -0.4}, "Sm 5d": {"electrons_per_atom": 1.1, "centre_eV": -2.33, "lower_mark_eV": -4.8, "upper_mark_eV": -0.8}, "Al 3p": {"electrons_per_atom": 0.7, "centre_eV": -3.25, "lower_mark_eV": -5.2, "upper_mark_eV": -1.6}, "O 2p": {"electrons_per_atom": 5.1, "centre_eV": -2.09, "lower_mark_eV": -4.6, "upper_mark_eV": -0.7}}, "shares_within_0.3_eV_of_the_valence_band_top_percent": {"O 2p": 71, "Pb 6s": 19, "Pb 6p": 8, "Sm 5d": 1, "the rest": 1}, "shares_within_0.3_eV_of_the_conduction_band_bottom_percent": {"Pb 6p": 69, "O 2p": 6, "Al 3p": 5, "Sm 5d": 2, "Pb 6s": 1, "the rest": 17}, "shares_of_the_highest_filled_state_percent": {"O 2p": 69, "Pb 6s": 21, "Pb 6p": 8, "the rest": 1}, "shares_of_the_lowest_empty_state_percent": {"Pb 6p": 69, "Al 3p": 5, "O 2p": 4, "Sm 5d": 2, "the rest": 19}}, "ground_state": {"method": "r²SCAN", "program": "our DFT code", "energy_above_hull_meV_per_atom": 18, "magnetic_order_without_4f_moments": "none"}, "notes_on_the_results": {"notes": ["The remaining notes are on the crystal's structure and ground state.", "The ground state's band edges weren't searched for again with spin–orbit coupling, so its gap with that may be too wide."]}, "run_times": {"this_property": ["Our DFT code, r²SCAN single point with density of states (56 atoms, 3×3×3 k-mesh, 6×6×6 k-mesh for the density of states): 58 s on 16 vCPUs (AMD EPYC)."]}}